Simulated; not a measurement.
{"formula": "Mg3Zr13", "space_group": "Amm2", "property": "Bader charges", "method": {"name": "r²SCAN, with Bader's analysis of the density", "program": "our DFT code", "known_error": "In our tests on over 100 crystals, our DFT code's and VASP's mean charges of an element differed by 0.01 e in the median, and by about 0.3 e at most, in perchlorates, where our DFT code's match a calculation with all the electrons."}, "notes": ["Sites are numbered by element in the order of the structure's list, and are given only where an element's atoms differ by 0.05 e or more.", "A Bader charge is not an oxidation state: in a salt it's usually smaller, and in an alloy it also counts how the atoms share the space.", "Our own script averages the atoms' charges, and gives any maximum of the density on a bond between two like atoms of a non-metal or metalloid to those atoms.", "Electrons between the atoms, as in an electride, count as an atom's unless the density has a maximum there."], "values": {"mean_charges_e": {"Mg": 1.29, "Zr": -0.3}, "charges_of_unlike_sites_e": {"Mg1": 1.35, "Mg2": 1.26, "Zr1": -0.07, "Zr2": -0.5, "Zr3": -0.73, "Zr4": 0.02, "Zr5": -0.44, "Zr6": -0.31, "Zr7": -0.28}, "mean_basin_volumes_Å3": {"Mg": 8.4, "Zr": 26.6}}, "structure": {"cell": {"a": 6.359, "b": 10.369, "c": 11.238}, "sites": [["Mg", "2a", 0, 0, 0], ["Mg", "4c", 0.2451, 0, 0.2319], ["Zr", "2a", 0, 0, 0.4854], ["Zr", "2b", 0.5, 0, 0.4886], ["Zr", "2b", 0.5, 0, 0.9835], ["Zr", "4c", 0.2561, 0, 0.7406], ["Zr", "4d", 0, 0.2387, 0.8382], ["Zr", "4e", 0.5, 0.2461, 0.3269], ["Zr", "8f", 0.2504, 0.2437, 0.5737]], "relaxed_in": "r²SCAN", "starting_structure": "a calculated one from the Alexandria database"}, "ground_state": {"method": "r²SCAN", "program": "our DFT code", "energy_above_hull_meV_per_atom": 53, "magnetic_order": "none"}, "run_times": {"this_property": ["Our DFT code, r²SCAN single point with Bader charges (16 atoms, 250 k-points): 49 s on 16 vCPUs (Intel Xeon)."]}}